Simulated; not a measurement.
{"formula": "Au2CuAl", "space_group": "Cm", "property": "optical response and colour of a metal", "method": {"name": "r²SCAN", "program": "dft", "known_error": "In our tests on 21 metals, its reflectance near 633 nm missed the measured one by 4 percentage points in the median, but by 19 to 28 in copper, TiN and AuAl₂, and in an earlier test by 38 in VN."}, "notes": ["The spectrum is that of independent particles, without local fields or spin–orbit coupling. The free electrons' damping isn't calculated, but taken as 0.1 eV. The transitions between bands are smeared by 0.1 eV, and their lifetimes, which would smooth peaks and dips, are left out.", "A reflectance is a flat surface's at normal incidence, and the colour is that of its mirror reflection in daylight. They and ε are means over polarisations. The film is free-standing and has that mean ε, and the sunlight is AM1.5G. The sphere is far smaller than the wavelength, and a value for a range is a mean over photon energy.", "r²SCAN puts the filled d bands of Au and Cu too high, so any transitions from them begin too low, in a true metal by some tenths of an eV.", "The lowest plasmon is taken as the first energy at which ε₁ rises through zero with an ε₂ under 2, or under 5 if that zero is sharp."], "structure": {"cell": {"a": 9.316, "b": 3.046, "c": 4.484, "beta": 107.17}, "sites": [["Au", "2a", 0, 0, 0], ["Au", "2a", 0.2213, 0, 0.6579], ["Cu", "2a", 0.4687, 0, 0.4761], ["Al", "2a", 0.7454, 0, 0.1782]], "relaxed_in": "r²SCAN", "starting_structure": "a calculated one from the Alexandria database"}, "values": {"unscreened_plasma_energy_of_free_electrons_eV": 7.46, "least_unscreened_plasma_energy_over_polarisations_eV": 6.89, "polarisation_of_plasmon_and_onset": "in the direction in which the crystal conducts best", "lowest_plasmon_eV": null, "interband_onset_eV": null, "reflectance_percent": {"450 nm": 54, "550 nm": 64, "633 nm": 71, "650 nm": 72}, "permittivity_at_633_nm": {"ε1": -14, "ε2": 15}, "interband_ε2": {"0.5 eV": 31, "0.75 eV": 27, "1 eV": 25, "1.25 eV": 24, "1.5 eV": 24, "2 eV": 13, "3 eV": 11, "5 eV": 5.6}, "plasmonic_quality_−ε1/ε2_at_633_nm": 0.94, "colour_CIELAB": {"L*": 84, "a*": 1, "b*": 9, "C*": 10}, "sunlight_absorbed_by_an_opaque_piece_percent": 28, "daylight_through_a_10_nm_film_percent": 30, "width_of_hyperbolic_range_eV": 0.0, "absorption_of_a_small_sphere_in_water_um2_per_um3": {"400 to 700 nm": 20, "700 to 1350 nm": 3.5}, "mean_interband_ε2_from_800_to_2500_nm": 25}, "ground_state": {"method": "r²SCAN", "program": "dft", "energy_above_hull_meV_per_atom": 21, "magnetic_order": "none"}, "notes_on_the_results": {"notes": ["The free electrons' plasma energy is 7.46 eV (7.8 along b, 7.7 at 40° from c and 6.9 at 23° from a). The plasmon is given for light polarised in the direction in which the crystal conducts best. That polarisation's ε₁ first rises through zero at 6.46 eV, but with an ε₂ of 4.6 that is too damped to count as a plasmon. With such a loss a zero counts only if its width is under a fifth of its energy, and this one's width is more than that energy. That polarisation has no plasmon up to 22 eV.", "For light polarised in the direction in which the crystal conducts best, the ε₂ of the transitions between bands is already over 1 at 0.3 eV, the lowest energy that is looked at, so no onset is given.", "At 633 nm, depending on the polarisation, the reflectance runs from 70 to 73%, a contrast of 2 points by the unrounded values.", "The absorption of a small sphere of it in water has no strong, clear peak between 0.5 and 5 eV, but rises to 84 μm² per μm³ by 5 eV. The sphere's plasmon needs ε₁ near −3.5 and a small ε₂.", "From 6.47 eV to 6.79 eV, ε₁ is negative for one polarisation and positive for another. But to count as hyperbolic it has to be larger in size than ε₂ in both, and no such range is 0.05 eV wide. Within that stretch it comes nearest at 6.68 eV, where ε is −0.80 + 4.5i at 18° from c and 0.08 + 4.7i along b.", "The remaining notes are on the crystal's structure and ground state.", "The crystal lies 21 meV per atom above another structure of this formula, one from the Materials Project in space group Fm-3m."]}, "run_times": {"this_property": ["r²SCAN single point with independent-particle optics (4 atoms, 1,024 k-points, 51 bands, k·p interpolation between the k-points): 1.9 min on 4 vCPUs (Intel Xeon)."]}}